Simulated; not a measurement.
{"formula": "Ba2Pd4AgGe3", "space_group": "P-4m2", "property": "optical response and colour of a metal", "method": {"name": "r²SCAN", "program": "dft", "known_error": "In our tests on 21 metals, its reflectance near 633 nm missed the measured one by 4 percentage points in the median, but by 19 to 28 in copper, TiN and AuAl₂, and in an earlier test by 38 in VN."}, "notes": ["The spectrum is that of independent particles, without local fields or spin–orbit coupling. The free electrons' damping isn't calculated, but taken as 0.1 eV. The transitions between bands are smeared by 0.1 eV, and their lifetimes, which would smooth peaks and dips, are left out.", "A reflectance is a flat surface's at normal incidence, and the colour is that of its mirror reflection in daylight. They and ε are means over polarisations. The film is free-standing and has that mean ε, and the sunlight is AM1.5G. The sphere is far smaller than the wavelength, and a value for a range is a mean over photon energy. The dip is the lowest clear local minimum from 390 to 750 nm, and its place is only rough.", "The lowest plasmon is taken as the first energy at which ε₁ rises through zero with an ε₂ under 2, or under 5 if that zero is sharp. The strongest peak of energy loss can lie far higher. Over 8 eV ε₁ often grazes zero, so the plasmon can be many eV wide, and another zero could have counted. Its energy hasn't been tested against measurement."], "values": {"unscreened_plasma_energy_of_free_electrons_eV": 4.19, "least_unscreened_plasma_energy_over_polarisations_eV": 2.84, "polarisation_of_plasmon_and_onset": "across c", "lowest_plasmon_eV": 11.82, "interband_onset_eV": null, "reflectance_percent": {"450 nm": 36, "550 nm": 51, "633 nm": 60, "650 nm": 60}, "permittivity_at_633_nm": {"ε1": -7.1, "ε2": 12}, "dip_in_reflectance": {"wavelength_nm": 430, "reflectance_percent": 35}, "interband_ε2": {"0.5 eV": 71, "0.75 eV": 43, "1 eV": 25, "1.25 eV": 18, "1.5 eV": 16, "2 eV": 11, "3 eV": 7.4, "5 eV": 6.5}, "plasmonic_quality_−ε1/ε2_at_633_nm": 0.57, "colour_CIELAB": {"L*": 77, "a*": 4, "b*": 17, "C*": 17}, "sunlight_absorbed_by_an_opaque_piece_percent": 40, "daylight_through_a_10_nm_film_percent": 44, "width_of_hyperbolic_range_eV": 0.0, "absorption_of_a_small_sphere_in_water_um2_per_um3": {"400 to 700 nm": 29, "700 to 1350 nm": 7.2}, "mean_interband_ε2_from_800_to_2500_nm": 32}, "structure": {"cell": {"a": 4.533, "c": 10.41}, "sites": [["Ba", "2g", 0, 0.5, 0.2527], ["Pd", "1a", 0, 0, 0], ["Pd", "1b", 0.5, 0.5, 0], ["Pd", "2g", 0, 0.5, 0.6404], ["Ag", "1c", 0.5, 0.5, 0.5], ["Ge", "1d", 0, 0, 0.5], ["Ge", "2g", 0, 0.5, 0.8873]], "relaxed_in": "r²SCAN", "starting_structure": "a calculated one from the Alexandria database"}, "ground_state": {"method": "r²SCAN", "program": "dft", "energy_above_hull_meV_per_atom": 63, "magnetic_order": "none"}, "notes_on_the_results": {"notes": ["The free electrons' plasma energy is 4.19 eV (4.7 across c and 2.8 along c). The plasmon is given for light polarised across c, where the crystal conducts best. That polarisation's ε₁ first rises through zero at 2.75 eV, but with an ε₂ of 6.9 that is too damped to count as a plasmon. The lowest zero that is sharp, or has little loss, is the plasmon at 11.82 eV.", "For light polarised across c, the ε₂ of the transitions between bands is already over 1 at 0.3 eV, the lowest energy that is looked at, so no onset is given. A clear window, in which it stays under 1 just above the plasmon, is looked for only where the plasmon lies under 5 eV.", "At 633 nm, depending on the polarisation, it reflects 59% across c and 63% along c, a contrast of 4 points.", "The absorption of a small sphere of it in water has no strong, clear peak between 0.5 and 5 eV. The sphere's plasmon needs ε₁ near −3.5 and a small ε₂.", "From 5.09 eV to 6.38 eV, ε₁ is negative for one polarisation and positive for another, and that is the widest of several such stretches. But to count as hyperbolic it has to be larger in size than ε₂ in both, and no such range is 0.05 eV wide. Within that stretch it comes nearest at 5.16 eV, where ε is 0.56 + 5.4i across c and −0.84 + 7.8i along c."]}, "run_times": {"this_property": ["r²SCAN single point with independent-particle optics (10 atoms, 294 k-points, 147-point k-mesh for the optics, 172 bands, k·p interpolation between the k-points): 2.5 min on 4 vCPUs (AMD EPYC)."]}}